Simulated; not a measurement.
{"material": "AlAs₀.₉₃₇₅Sb₀.₀₆₂₅/Ge on GaAs(110)", "family": "junctions between semiconductors of different families", "design": {"substrate": "GaAs", "face": "110", "first": "AlAs0.9375Sb0.0625", "second": "Ge"}, "junction": "AlAs₀.₉₃₇₅Sb₀.₀₆₂₅/Ge on GaAs(110)", "substrate": "GaAs", "face": "110", "method": "VASP. Each layer is strained to the substrate's lattice and relaxed in r²SCAN+rVV10. Its band edges are HSE06's, plus the shift that spin–orbit coupling gives the valence edge in r²SCAN. A superlattice of the two, relaxed in r²SCAN, lines them up. An alloy's conduction edge is the centre of its lowest unfolded valley. Its valence edge comes from the centre of its cell's three top levels, split again by the standard three-band formula, with its parents' calculated splitting under this strain and the cell's own strength of spin–orbit coupling.", "check_against_measurements": {"summary": "Against 14 measured junctions between families, the barrier for holes missed by 0.38 eV on average and by up to 0.75. Ten have germanium or its tin alloy as one side, six of them from one laboratory, and all ten steps came out too large in size. Only two join a III–V to a II–VI, and both came out about 0.2 eV too small. The other two, with silicon and copper chloride, came out 0.6 eV too small, and silicon-rich layers were left out of these rules after that was seen. Ten were measured on (001), where the offset depends on the interface's make-up, and all were calculated on (110). Barriers for electrons missed by 0.34 on average, their changes were no better than predicting none, and the gaps weren't scored.", "properties": {"barrier for holes": {"bar": "missed, with values 0.38 eV off on average against a bar of 0.34, though its error in a change is 0.17 where predicting no change has 0.49", "least_change_taken_as_resolved": "0.65 eV"}}, "failed": {"barrier for electrons": "an error in a change of 0.34 eV, against a bar of 0.17 and 0.33 for predicting no change"}}, "limits": "The atoms are at rest and the interfaces abrupt. Each layer is taken as coherent and uniform, whether or not it could be grown so. This method's gaps are mostly too small, by up to about 0.3 eV in cubic III–V compounds, 0.5 in cubic II–VI ones and 0.9 in ZnO, so it can close a narrow gap that is really open. Real interfaces between families mix and dope each other, which is left out. Against the centre of the top levels in cells of 256 atoms, in r²SCAN without spin–orbit coupling, an alloy's valence edge was mostly within 0.04 eV, but up to 0.12 too low in alloys of very unlike anions, whose highest, partly localised level lay up to 0.18 above it. The small cell also mixes the valleys, so the conduction edge can lie 0.3 eV above the cell's lowest level, and is then uncertain by about 0.1.", "definition": "A barrier is the step in energy that a carrier meets in passing from the first layer into the second, as the mean of the superlattice's two interfaces. For electrons it is the second layer's conduction edge less the first's, and for holes the first layer's valence edge less the second's.", "barriers_eV": {"HSE06": {"electrons": 0.026, "holes": -1.085}, "HSE06 with spin–orbit coupling": {"electrons": 0.026, "holes": -1.081}}, "alignment_as_calculated": "of type II, with electrons in the first layer and holes in the second, whose edges lie 0.68 eV apart, though its smaller barrier is near enough to zero for the method's error to change the type", "first_layer": {"material": "AlAs0.9375Sb0.0625", "cell": "one special quasirandom structure of 32 atoms", "unstrained_a_by_Vegards_law_A": 5.697, "mean_strain_in_plane_percent": -0.81, "strain_along_growth_axis_percent": 0.52, "mean_tensile_stress_in_plane_GPa": -1.3, "mean_bond_lengths_A": {"Al–As": 2.45, "Al–Sb": 2.587}, "band_gap_eV": {"HSE06": 1.865, "HSE06 with spin–orbit coupling": 1.765}, "HSE06_valleys_above_conduction_edge_eV": {"X": [0.05, 0.05, 0.0], "Δ": [0.19, 0.19, 0.14], "L": [0.89, 0.89, 0.77, 0.77], "Γ": [0.84]}, "splitting_of_top_two_valence_bands_from_its_parents_under_this_strain_eV": 0.066, "small_cells_own_highest_level_above_the_valence_edge_eV": 0.004, "structure_before_relaxing": {"cell_A": [[7.992, 0.0, 0.0], [0.0, 11.302, 0.0], [0.0, 0.0, 8.096]], "symbols": ["Al", "As", "Al", "As", "Al", "As", "Al", "As", "Al", "As", "Al", "As", "Al", "As", "Al", "As", "Al", "As", "Al", "As", "Al", "As", "Al", "As", "Al", "As", "Al", "As", "Al", "As", "Al", "Sb"], "positions_A": [[0.0, 0.0, 1.012], [0.0, 1.413, 3.036], [1.998, 2.826, 3.036], [1.998, 4.238, 1.012], [0.0, 0.0, 5.06], [0.0, 1.413, 7.084], [1.998, 2.826, 7.084], [1.998, 4.238, 5.06], [0.0, 5.651, 1.012], [0.0, 7.064, 3.036], [1.998, 8.476, 3.036], [1.998, 9.889, 1.012], [0.0, 5.651, 5.06], [0.0, 7.064, 7.084], [1.998, 8.476, 7.084], [1.998, 9.889, 5.06], [3.996, 0.0, 1.012], [3.996, 1.413, 3.036], [5.994, 2.826, 3.036], [5.994, 4.238, 1.012], [3.996, 0.0, 5.06], [3.996, 1.413, 7.084], [5.994, 2.826, 7.084], [5.994, 4.238, 5.06], [3.996, 5.651, 1.012], [3.996, 7.064, 3.036], [5.994, 8.476, 3.036], [5.994, 9.889, 1.012], [3.996, 5.651, 5.06], [3.996, 7.064, 7.084], [5.994, 8.476, 7.084], [5.994, 9.889, 5.06]]}, "structure_after_relaxing": {"cell_A": [[7.992, 0.0, 0.0], [0.0, 11.302, 0.0], [0.0, 0.0, 8.099]], "symbols": ["Al", "As", "Al", "As", "Al", "As", "Al", "As", "Al", "As", "Al", "As", "Al", "As", "Al", "As", "Al", "As", "Al", "As", "Al", "As", "Al", "As", "Al", "As", "Al", "As", "Al", "As", "Al", "Sb"], "positions_A": [[0.006, 0.006, 1.012], [0.015, 1.436, 3.017], [1.998, 2.857, 3.022], [1.998, 4.232, 1.012], [0.097, 0.092, 5.062], [0.015, 1.436, 7.107], [1.998, 2.857, 7.101], [1.998, 4.234, 5.062], [0.015, 5.631, 1.012], [0.021, 7.029, 3.022], [1.998, 8.482, 3.032], [1.998, 9.883, 1.012], [0.0, 5.652, 5.062], [0.021, 7.029, 7.102], [1.998, 8.482, 7.092], [1.998, 9.878, 5.062], [3.99, 0.006, 1.012], [3.981, 1.436, 3.017], [5.994, 2.836, 3.037], [5.994, 4.232, 1.012], [3.899, 0.092, 5.062], [3.981, 1.436, 7.107], [5.994, 2.836, 7.087], [5.994, 4.233, 5.062], [3.981, 5.631, 1.012], [3.975, 7.029, 3.022], [5.994, 8.397, 2.939], [5.994, 9.89, 1.012], [3.996, 5.652, 5.062], [3.975, 7.029, 7.102], [5.994, 8.397, 7.185], [5.994, 9.882, 5.062]]}}, "second_layer": {"material": "Ge", "cell": "four atoms", "unstrained_a_by_Vegards_law_A": 5.65, "mean_strain_in_plane_percent": 0.02, "strain_along_growth_axis_percent": 0.04, "mean_tensile_stress_in_plane_GPa": -0.0, "mean_bond_lengths_A": {"Ge–Ge": 2.447}, "band_gap_eV": {"HSE06": 0.806, "HSE06 with spin–orbit coupling": 0.711}, "HSE06_valleys_above_conduction_edge_eV": {"L": [0.0, 0.0, -0.0, -0.0], "Γ": [0.08], "Δ": [0.24, 0.24, 0.24], "X": [0.44, 0.44, 0.44]}, "r2SCAN_splitting_of_top_two_valence_bands_eV": 0.002, "structure_before_relaxing": {"cell_A": [[3.996, 0.0, 0.0], [0.0, 5.651, 0.0], [0.0, 0.0, 3.995]], "symbols": ["Ge", "Ge", "Ge", "Ge"], "positions_A": [[0.0, 0.0, 0.999], [0.0, 1.413, 2.996], [1.998, 2.826, 2.996], [1.998, 4.238, 0.999]]}, "structure_after_relaxing": {"cell_A": [[3.996, 0.0, 0.0], [0.0, 5.651, 0.0], [0.0, 0.0, 3.997]], "symbols": ["Ge", "Ge", "Ge", "Ge"], "positions_A": [[0.0, 0.0, 0.999], [-0.0, 1.413, 2.998], [1.998, 2.826, 2.998], [1.998, 4.238, 0.999]]}}, "superlattice_before_relaxing": {"cell_A": [[7.992, 0.0, 0.0], [0.0, 11.302, 0.0], [0.0, 0.0, 32.185]], "symbols": ["Al", "As", "Al", "As", "Al", "As", "Al", "As", "Al", "As", "Al", "As", "Al", "As", "Al", "As", "Al", "As", "Al", "As", "Al", "As", "Al", "As", "Al", "As", "Al", "As", "Al", "As", "Al", "Sb", "Al", "As", "Al", "As", "Al", "As", "Al", "As", "Al", "As", "Al", "As", "Al", "As", "Al", "As", "Al", "As", "Al", "As", "Al", "As", "Al", "As", "Al", "As", "Al", "As", "Al", "As", "Al", "Sb", "Ge", "Ge", "Ge", "Ge", "Ge", "Ge", "Ge", "Ge", "Ge", "Ge", "Ge", "Ge", "Ge", "Ge", "Ge", "Ge", "Ge", "Ge", "Ge", "Ge", "Ge", "Ge", "Ge", "Ge", "Ge", "Ge", "Ge", "Ge", "Ge", "Ge", "Ge", "Ge", "Ge", "Ge", "Ge", "Ge", "Ge", "Ge", "Ge", "Ge", "Ge", "Ge", "Ge", "Ge", "Ge", "Ge", "Ge", "Ge", "Ge", "Ge", "Ge", "Ge", "Ge", "Ge", "Ge", "Ge", "Ge", "Ge", "Ge", "Ge", "Ge", "Ge", "Ge", "Ge"], "positions_A": [[0.006, 0.006, 1.012], [0.015, 1.436, 3.017], [1.998, 2.857, 3.022], [1.998, 4.232, 1.012], [0.097, 0.092, 5.062], [0.015, 1.436, 7.107], [1.998, 2.857, 7.101], [1.998, 4.234, 5.062], [0.015, 5.631, 1.012], [0.021, 7.029, 3.022], [1.998, 8.482, 3.032], [1.998, 9.883, 1.012], [0.0, 5.652, 5.062], [0.021, 7.029, 7.102], [1.998, 8.482, 7.092], [1.998, 9.878, 5.062], [3.99, 0.006, 1.012], [3.981, 1.436, 3.017], [5.994, 2.836, 3.037], [5.994, 4.232, 1.012], [3.899, 0.092, 5.062], [3.981, 1.436, 7.107], [5.994, 2.836, 7.087], [5.994, 4.233, 5.062], [3.981, 5.631, 1.012], [3.975, 7.029, 3.022], [5.994, 8.397, 2.939], [5.994, 9.89, 1.012], [3.996, 5.652, 5.062], [3.975, 7.029, 7.102], [5.994, 8.397, 7.185], [5.994, 9.882, 5.062], [0.006, 0.006, 9.111], [0.015, 1.436, 11.115], [1.998, 2.857, 11.121], [1.998, 4.232, 9.111], [0.097, 0.092, 13.16], [0.015, 1.436, 15.205], [1.998, 2.857, 15.2], [1.998, 4.234, 13.16], [0.015, 5.631, 9.111], [0.021, 7.029, 11.12], [1.998, 8.482, 11.13], [1.998, 9.883, 9.111], [0.0, 5.652, 13.16], [0.021, 7.029, 15.2], [1.998, 8.482, 15.19], [1.998, 9.878, 13.16], [3.99, 0.006, 9.111], [3.981, 1.436, 11.115], [5.994, 2.836, 11.135], [5.994, 4.232, 9.111], [3.899, 0.092, 13.16], [3.981, 1.436, 15.205], [5.994, 2.836, 15.185], [5.994, 4.233, 13.16], [3.981, 5.631, 9.111], [3.975, 7.029, 11.12], [5.994, 8.397, 11.037], [5.994, 9.89, 9.111], [3.996, 5.652, 13.16], [3.975, 7.029, 15.2], [5.994, 8.397, 15.283], [5.994, 9.882, 13.16], [0.0, 0.0, 17.197], [0.0, 1.413, 19.195], [1.998, 2.826, 19.195], [1.998, 4.238, 17.197], [0.0, 0.0, 21.193], [0.0, 1.413, 23.192], [1.998, 2.826, 23.192], [1.998, 4.238, 21.193], [0.0, 0.0, 25.19], [0.0, 1.413, 27.189], [1.998, 2.826, 27.189], [1.998, 4.238, 25.19], [0.0, 0.0, 29.187], [0.0, 1.413, 31.186], [1.998, 2.826, 31.186], [1.998, 4.238, 29.187], [0.0, 5.651, 17.197], [0.0, 7.064, 19.195], [1.998, 8.477, 19.195], [1.998, 9.889, 17.197], [0.0, 5.651, 21.193], [0.0, 7.064, 23.192], [1.998, 8.477, 23.192], [1.998, 9.889, 21.193], [0.0, 5.651, 25.19], [0.0, 7.064, 27.189], [1.998, 8.477, 27.189], [1.998, 9.889, 25.19], [0.0, 5.651, 29.187], [0.0, 7.064, 31.186], [1.998, 8.477, 31.186], [1.998, 9.889, 29.187], [3.996, 0.0, 17.197], [3.996, 1.413, 19.195], [5.994, 2.826, 19.195], [5.994, 4.238, 17.197], [3.996, 0.0, 21.193], [3.996, 1.413, 23.192], [5.994, 2.826, 23.192], [5.994, 4.238, 21.193], [3.996, 0.0, 25.19], [3.996, 1.413, 27.189], [5.994, 2.826, 27.189], [5.994, 4.238, 25.19], [3.996, 0.0, 29.187], [3.996, 1.413, 31.186], [5.994, 2.826, 31.186], [5.994, 4.238, 29.187], [3.996, 5.651, 17.197], [3.996, 7.064, 19.195], [5.994, 8.477, 19.195], [5.994, 9.889, 17.197], [3.996, 5.651, 21.193], [3.996, 7.064, 23.192], [5.994, 8.477, 23.192], [5.994, 9.889, 21.193], [3.996, 5.651, 25.19], [3.996, 7.064, 27.189], [5.994, 8.477, 27.189], [5.994, 9.889, 25.19], [3.996, 5.651, 29.187], [3.996, 7.064, 31.186], [5.994, 8.477, 31.186], [5.994, 9.889, 29.187]]}, "superlattice_after_relaxing": {"cell_A": [[7.992, 0.0, 0.0], [0.0, 11.302, 0.0], [0.0, 0.0, 32.185]], "symbols": ["Al", "As", "Al", "As", "Al", "As", "Al", "As", "Al", "As", "Al", "As", "Al", "As", "Al", "As", "Al", "As", "Al", "As", "Al", "As", "Al", "As", "Al", "As", "Al", "As", "Al", "As", "Al", "Sb", "Al", "As", "Al", "As", "Al", "As", "Al", "As", "Al", "As", "Al", "As", "Al", "As", "Al", "As", "Al", "As", "Al", "As", "Al", "As", "Al", "As", "Al", "As", "Al", "As", "Al", "As", "Al", "Sb", "Ge", "Ge", "Ge", "Ge", "Ge", "Ge", "Ge", "Ge", "Ge", "Ge", "Ge", "Ge", "Ge", "Ge", "Ge", "Ge", "Ge", "Ge", "Ge", "Ge", "Ge", "Ge", "Ge", "Ge", "Ge", "Ge", "Ge", "Ge", "Ge", "Ge", "Ge", "Ge", "Ge", "Ge", "Ge", "Ge", "Ge", "Ge", "Ge", "Ge", "Ge", "Ge", "Ge", "Ge", "Ge", "Ge", "Ge", "Ge", "Ge", "Ge", "Ge", "Ge", "Ge", "Ge", "Ge", "Ge", "Ge", "Ge", "Ge", "Ge", "Ge", "Ge", "Ge", "Ge"], "positions_A": [[0.002, -0.042, 1.033], [0.019, 1.364, 3.049], [1.998, 2.784, 3.019], [1.998, 4.184, 1.006], [0.098, 0.014, 5.078], [0.014, 1.36, 7.115], [1.998, 2.777, 7.094], [1.998, 4.158, 5.06], [0.006, 5.6, 1.006], [0.024, 6.94, 3.051], [1.998, 8.389, 3.045], [1.998, 9.831, 1.053], [-0.0, 5.571, 5.082], [0.02, 6.957, 7.109], [1.998, 8.405, 7.086], [1.998, 9.803, 5.062], [3.994, -0.042, 1.033], [3.977, 1.364, 3.049], [5.994, 2.749, 3.052], [5.994, 4.18, 1.047], [3.898, 0.014, 5.078], [3.982, 1.36, 7.115], [5.994, 2.756, 7.083], [5.994, 4.157, 5.066], [3.99, 5.6, 1.006], [3.972, 6.94, 3.051], [5.994, 8.293, 2.916], [5.994, 9.826, 1.01], [3.996, 5.571, 5.082], [3.976, 6.957, 7.109], [5.994, 8.325, 7.166], [5.994, 9.804, 5.031], [0.006, -0.073, 9.109], [0.014, 1.358, 11.109], [1.998, 2.774, 11.097], [1.998, 4.157, 9.097], [0.098, 0.004, 13.147], [0.018, 1.395, 15.168], [1.998, 2.832, 15.195], [1.998, 4.153, 13.122], [0.014, 5.555, 9.11], [0.02, 6.955, 11.115], [1.998, 8.403, 11.104], [1.998, 9.808, 9.096], [0.0, 5.563, 13.143], [0.02, 6.975, 15.168], [1.998, 8.44, 15.171], [1.998, 9.797, 13.119], [3.99, -0.073, 9.109], [3.982, 1.358, 11.109], [5.994, 2.755, 11.108], [5.994, 4.158, 9.096], [3.898, 0.004, 13.147], [3.978, 1.395, 15.167], [5.994, 2.798, 15.165], [5.994, 4.153, 13.117], [3.982, 5.555, 9.11], [3.976, 6.955, 11.115], [5.994, 8.322, 11.021], [5.994, 9.813, 9.094], [3.996, 5.563, 13.143], [3.975, 6.975, 15.168], [5.994, 8.342, 15.301], [5.994, 9.797, 13.151], [0.002, 0.024, 17.226], [-0.003, 1.503, 19.184], [1.998, 2.91, 19.208], [1.998, 4.263, 17.184], [-0.001, 0.084, 21.186], [0.001, 1.497, 23.187], [1.998, 2.911, 23.203], [1.998, 4.319, 21.204], [-0.0, 0.084, 25.188], [0.001, 1.497, 27.186], [1.998, 2.911, 27.204], [1.998, 4.32, 25.203], [-0.001, 0.098, 29.188], [-0.003, 1.427, 31.239], [1.998, 2.829, 31.139], [1.998, 4.332, 29.201], [0.007, 5.663, 17.254], [-0.003, 7.168, 19.189], [1.998, 8.579, 19.193], [1.998, 9.914, 17.143], [0.001, 5.736, 21.182], [0.001, 7.144, 23.187], [1.998, 8.56, 23.201], [1.998, 9.973, 21.201], [0.001, 5.733, 25.188], [0.001, 7.144, 27.186], [1.998, 8.56, 27.207], [1.998, 9.971, 25.203], [0.001, 5.749, 29.192], [-0.004, 7.092, 31.233], [1.998, 8.498, 31.155], [1.998, 9.987, 29.205], [3.994, 0.024, 17.226], [3.999, 1.503, 19.184], [5.994, 2.922, 19.193], [5.994, 4.261, 17.149], [3.997, 0.084, 21.186], [3.995, 1.497, 23.187], [5.994, 2.91, 23.2], [5.994, 4.321, 21.198], [3.996, 0.084, 25.188], [3.995, 1.497, 27.186], [5.994, 2.911, 27.208], [5.994, 4.32, 25.203], [3.997, 0.098, 29.189], [3.999, 1.427, 31.239], [5.994, 2.842, 31.156], [5.994, 4.335, 29.208], [3.989, 5.663, 17.254], [3.999, 7.168, 19.189], [5.994, 8.587, 19.228], [5.994, 9.912, 17.183], [3.995, 5.736, 21.182], [3.995, 7.144, 23.187], [5.994, 8.557, 23.211], [5.994, 9.975, 21.226], [3.995, 5.733, 25.188], [3.995, 7.144, 27.186], [5.994, 8.557, 27.198], [5.994, 9.971, 25.204], [3.995, 5.749, 29.192], [4.0, 7.092, 31.233], [5.994, 8.505, 31.121], [5.994, 9.989, 29.183]]}, "run_times": ["r²SCAN+rVV10 relaxation of a strained layer in VASP, 2 runs (4 to 32 atoms): 121 to 1,054 s each on 16 vCPUs (AMD EPYC).", "r²SCAN and HSE06 levels of a strained layer in VASP, 2 runs (4 to 32 atoms): 413 to 622 s each on 16 vCPUs (AMD EPYC).", "r²SCAN levels of a strained layer, without and with spin–orbit coupling, in VASP, 2 runs (4 to 32 atoms): 45 to 357 s each on 16 vCPUs (AMD EPYC).", "r²SCAN relaxation of the superlattice in VASP (128 atoms): 1,880 s on 60 vCPUs (AMD EPYC)."]}